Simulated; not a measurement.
{"formula": "La2PdN", "space_group": "Cmcm", "property": "optical response and colour of a metal", "method": {"name": "r²SCAN", "program": "dft", "known_error": "In our tests on 21 metals, its reflectance near 633 nm missed the measured one by 4 percentage points in the median, but by 19 to 28 in copper, TiN and AuAl₂, and in an earlier test by 38 in VN."}, "notes": ["The spectrum is that of independent particles, without local fields or spin–orbit coupling. The free electrons' damping isn't calculated, but taken as 0.1 eV. The transitions between bands are smeared by 0.1 eV, and their lifetimes, which would smooth peaks and dips, are left out.", "A reflectance is a flat surface's at normal incidence, and the colour is that of its mirror reflection in daylight. They and ε are means over polarisations. The film is free-standing and has that mean ε, and the sunlight is AM1.5G. The sphere is far smaller than the wavelength, and a value for a range is a mean over photon energy. The dip is the lowest clear local minimum from 390 to 750 nm, and its place is only rough.", "r²SCAN misplaces the f levels of La, so the transitions from or to them are unreliable.", "The lowest plasmon is taken as the first energy at which ε₁ rises through zero with an ε₂ under 2, or under 5 if that zero is sharp. The strongest peak of energy loss can lie far higher. Over 8 eV ε₁ often grazes zero, so the plasmon can be many eV wide, and another zero could have counted. Its energy hasn't been tested against measurement."], "values": {"unscreened_plasma_energy_of_free_electrons_eV": 3.59, "least_unscreened_plasma_energy_over_polarisations_eV": 1.77, "polarisation_of_plasmon_and_onset": "along c", "lowest_plasmon_eV": 10.89, "interband_onset_eV": null, "reflectance_percent": {"450 nm": 34, "550 nm": 39, "633 nm": 47, "650 nm": 47}, "permittivity_at_633_nm": {"ε1": -0.37, "ε2": 13}, "dip_in_reflectance": {"wavelength_nm": 500, "reflectance_percent": 31}, "interband_ε2": {"0.5 eV": 34, "0.75 eV": 20, "1 eV": 15, "1.25 eV": 14, "1.5 eV": 13, "2 eV": 12, "3 eV": 8.8, "5 eV": 7.7}, "plasmonic_quality_−ε1/ε2_at_633_nm": 0.03, "colour_CIELAB": {"L*": 69, "a*": 8, "b*": 8, "C*": 12}, "sunlight_absorbed_by_an_opaque_piece_percent": 51, "daylight_through_a_10_nm_film_percent": 44, "width_of_hyperbolic_range_eV": 0.0, "absorption_of_a_small_sphere_in_water_um2_per_um3": {"400 to 700 nm": 21, "700 to 1350 nm": 9.0}, "mean_interband_ε2_from_800_to_2500_nm": 18}, "structure": {"cell": {"a": 3.913, "b": 22.632, "c": 3.962}, "sites": [["La", "4c", 0, 0.0842, 0.25], ["La", "4c", 0, 0.3019, 0.25], ["Pd", "4c", 0, 0.4573, 0.25], ["N", "4c", 0, 0.1946, 0.25]], "relaxed_in": "r²SCAN", "starting_structure": "a calculated one from the Alexandria database"}, "ground_state": {"method": "r²SCAN", "program": "dft", "energy_above_hull_meV_per_atom": 56, "magnetic_order": "none"}, "notes_on_the_results": {"notes": ["The free electrons' plasma energy is 3.59 eV (3.8 along a, 1.8 along b and 4.6 along c). The plasmon is given for light polarised along c, where the crystal conducts best. That polarisation's ε₁ first rises through zero at 2.28 eV, but with an ε₂ of 7.1 that is too damped to count as a plasmon. The lowest zero that is sharp, or has little loss, is the plasmon at 10.89 eV.", "Up to 8 eV, the mean ε₂ of the transitions between bands has a local peak of 8.8 at 3.4 eV. For light polarised along c, the ε₂ of the transitions between bands is already over 1 at 0.3 eV, the lowest energy that is looked at, so no onset is given. A clear window, in which it stays under 1 just above the plasmon, is looked for only where the plasmon lies under 5 eV.", "At 633 nm, by axis, ε is 0.39 + 11i along a, 0.21 + 17i along b and −1.7 + 11i along c. Depending on the polarisation, it reflects 44% along a, 51% along b and 47% along c, a contrast of 7 points.", "Between 0.5 and 5 eV, a small sphere of it in water absorbs with its most prominent peak at 2.28 eV, where its cross-section for each volume is 26 μm² per μm³ and ε is −0.11 + 6.8i for the polarisation that absorbs most. By 5 eV that cross-section has risen further, to 54. The sphere's plasmon needs ε₁ near −3.5 and a small ε₂.", "From 0.34 eV to 1.99 eV, ε₁ is negative for one polarisation and positive for another, and that is the widest of several such stretches. But to count as hyperbolic it has to be larger in size than ε₂ in both, and no such range is 0.05 eV wide. Within that stretch it comes nearest at 0.96 eV, where ε is −13 + 14i along a, 15 + 18i along b and −21 + 17i along c."]}, "run_times": {"this_property": ["r²SCAN single point with independent-particle optics (8 atoms, 432 k-points, 155 bands, k·p interpolation between the k-points): 2.1 min on 4 vCPUs (AMD EPYC)."]}}